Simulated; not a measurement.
{"formula": "Rb2NpO2Br4", "space_group": "C2/m", "property": "phonon spectrum", "method": {"name": "harmonic phonons by finite displacements in r²SCAN+rVV10", "program": "Our DFT code for the forces and phonopy 4.13 for the interpolation, with our own scripts for the force constants and sums", "known_error": "In our tests of r²SCAN, 11 of 136 crystals with a measured structure had an imaginary mode, and in 7 crystals whose lowest mode was at 20i to 73i cm⁻¹, VASP's lay within 9 cm⁻¹ of it."}, "notes": ["Its magnetic state has less symmetry than its space group, as has any distortion that comes with it, which can split modes, and where it makes two kinds of one named point, the softer is listed.", "The LO–TO splitting is from Born charges and ε∞ found by perturbation theory in our DFT code with PBEsol+U, on the crystal as relaxed in PBEsol+U, with a U of 4 eV on Np, so the longitudinal modes and the highest frequency are less sure than the rest.", "The optical frequencies at Γ are without the shift of the longitudinal modes.", "The zone's boundary is listed only where a wave doubles the cell.", "A negative frequency is an imaginary one.", "Wavevectors q are in the reciprocal axes of the conventional cell.", "The vibrations are calculated without spin–orbit coupling, which can shift them with such heavy atoms.", "We haven't tested the vibrations of any compound of Np, Pu, Am or Cm against measurement.", "The remaining notes are on the crystal's structure and ground state.", "A partly filled 5f shell has several states in r²SCAN, and a calculation can end in one that is up to 0.1 eV per atom above the lowest, with another gap and another ranking of the magnetic orders.", "The ground state's moments on neptunium are the spins alone, without the orbital moments that spin–orbit coupling brings. The real moments on neptunium, and their order, may be quite different, or they may vanish.", "r²SCAN puts the filled 5f levels of neptunium too high and the empty ones too low, so the real gap may be much wider than r²SCAN's, as it was by 1.5 to 2 eV in our tests of three dioxides.", "With spin–orbit coupling a gap in r²SCAN+rVV10 is usually too narrow, so it needn't be nearer the real one than the gap without.", "r²SCAN+rVV10 can choose the wrong magnetic order, or give one to a crystal that really has none."], "caution": "Some of these results are doubtful; see the notes after them.", "structure": {"cell": {"a": 11.843, "b": 7.783, "c": 5.893, "beta": 97.5}, "sites": [["Rb", "4i", 0.3465, 0, 0.2091], ["Np", "2a", 0, 0, 0], ["O", "4i", 0.1186, 0, 0.8498], ["Br", "8j", 0.1102, 0.2582, 0.2782]], "relaxed_in": "r²SCAN+rVV10", "starting_structure": "a calculated one, made by putting other elements into a structure from the Materials Project or the Crystallography Open Database and relaxing it with the learned potential PET-OMat"}, "values": {"has_imaginary_modes": true, "most_imaginary_frequency_cm-1": -9, "most_imaginary_at": "q = (0, 0, 1/6)", "highest_frequency_cm-1": 960, "optical_frequencies_at_gamma_cm-1": [14, 46, 47, 54, 59, 62, 72, 74, 74, 82, 82, 84, 93, 97, 145, 167, 170, 177, 180, 185, 281, 282, 840, 944], "highest_longitudinal_frequency_at_gamma_cm-1": 960, "frequencies_at_zone_boundary_cm-1": {"q = (0, 0, 1/2)": [17, 22, 28, 39, 42, 44, 45, 60, 68, 69, 71, 77, 80, 83, 86, 94, 97, 141, 166, 174, 180, 184, 186, 280, 287, 842, 946], "q = (1, 0, 0)": [18, 28, 34, 46, 46, 48, 59, 61, 64, 72, 73, 75, 84, 85, 89, 89, 92, 138, 166, 175, 180, 184, 186, 284, 286, 845, 949], "q = (1/2, 1/2, 0)": [21, 27, 32, 40, 46, 54, 54, 59, 64, 67, 76, 77, 82, 86, 86, 89, 91, 155, 163, 170, 180, 185, 186, 281, 289, 841, 946], "q = (1/2, 1/2, 1/2)": [28, 32, 37, 40, 45, 52, 56, 63, 66, 67, 73, 76, 77, 80, 86, 86, 95, 153, 163, 171, 180, 182, 183, 281, 286, 844, 946], "q = (1, 0, 1/2)": [32, 32, 34, 46, 47, 50, 59, 61, 61, 69, 72, 76, 77, 84, 89, 92, 94, 144, 168, 168, 179, 181, 183, 282, 287, 851, 946]}, "dispersion_cm-1": {"(ζ, 0, 0)": {"ζ = 0": [0, 0, 0, 14, 46, 47, 54, 60, 62, 72, 74, 75, 82, 84, 86, 97, 107, 145, 167, 170, 180, 185, 185, 282, 282, 840, 952], "ζ = 1/2*": [14, 16, 31, 31, 42, 45, 57, 61, 64, 71, 74, 79, 81, 84, 86, 93, 102, 141, 167, 173, 180, 184, 185, 283, 284, 842, 951], "ζ = 1": [18, 28, 34, 46, 46, 48, 59, 61, 64, 72, 73, 75, 84, 85, 89, 89, 92, 138, 166, 175, 180, 184, 186, 284, 286, 845, 949]}, "(0, ζ, 0)": {"ζ = 0": [0, 0, 0, 14, 46, 47, 59, 59, 62, 72, 74, 81, 82, 82, 89, 93, 97, 145, 167, 177, 180, 185, 189, 281, 288, 840, 944], "ζ = 1/6*": [-8, 10, 18, 21, 48, 48, 58, 59, 62, 72, 74, 78, 81, 85, 89, 92, 96, 147, 167, 175, 181, 184, 189, 281, 288, 840, 944], "ζ = 1/2*": [19, 29, 32, 42, 43, 55, 55, 60, 63, 68, 75, 77, 77, 85, 88, 90, 91, 153, 164, 171, 181, 183, 188, 282, 288, 841, 946], "ζ = 1": [18, 28, 34, 46, 46, 48, 59, 61, 64, 72, 73, 75, 84, 85, 89, 89, 92, 138, 166, 175, 180, 184, 186, 284, 286, 845, 949]}, "(0, 0, ζ)": {"ζ = 0": [0, 0, 0, 14, 46, 47, 54, 62, 63, 72, 74, 75, 82, 84, 88, 96, 97, 145, 167, 170, 180, 185, 189, 282, 287, 840, 948], "ζ = 1/6": [-9, 10, 20, 21, 46, 46, 52, 60, 65, 69, 75, 78, 79, 84, 87, 96, 96, 144, 167, 171, 180, 184, 188, 281, 287, 840, 947], "ζ = 1/4*": [-3, 16, 23, 30, 45, 45, 50, 58, 66, 68, 75, 77, 80, 83, 88, 95, 96, 143, 167, 172, 180, 184, 187, 281, 287, 841, 947], "ζ = 1/2": [17, 22, 28, 39, 42, 44, 45, 60, 68, 69, 71, 77, 80, 83, 86, 94, 97, 141, 166, 174, 180, 184, 186, 280, 287, 842, 946]}}, "density_of_states": {"bin_width_cm-1": 50, "percent_of_modes": [21, 42, 3, 20, 0, 7, 0, 0, 0, 0, 0, 0, 0, 0, 0, 0, 4, 0, 3, 0], "percent_imaginary": 0.1}, "mean_frequency_cm-1": null, "zero_point_energy_meV_per_atom": null, "vibrational_entropy_J_per_K_mol_atoms": null, "isochoric_heat_capacity_J_per_K_mol_atoms": null}, "ground_state": {"method": "r²SCAN+rVV10", "program": "our DFT code", "energy_above_hull_meV_per_atom": 9, "magnetic_order": "antiferromagnetic"}, "notes_on_the_results": {"notes": ["The force constants are from frozen waves at 8 distinct wavevectors, on a superlattice that is at least 11 Å across. One more wave was calculated, where the interpolation was imaginary.", "There are imaginary modes at 1 of the 9 wavevectors that were calculated. The lowest calculated mode is 9i cm⁻¹ at q = (0, 0, 1/6). It has 47% of its kinetic energy on Br, 29% on Rb and 18% on Np. So the crystal would probably distort at 0 K, unless zero-point motion prevents it. Heat can make such a structure stable, which harmonic phonons can't show.", "The sums over the modes don't count as values, since they need every mode to be real. With every imaginary mode taken as a real one of the same size, the sums over the zone give a mean frequency of 164 cm⁻¹, a zero-point energy of 30.6 meV per atom, and at 298 K an entropy of 44.5 and a heat capacity of 22.9 J/(K·mol of atoms). The lowest gap in the spectrum runs from 109 to 138 cm⁻¹.", "The forces are those of its calculated antiferromagnetic order at 0 K.", "The dispersion's lines are in the reciprocal axes of the conventional cell, and run from Γ up to the wave that doubles the primitive cell. A point with * is interpolated, which is least sure for the lowest branches, and can make a real mode imaginary. At ζ = 0 the longitudinal modes have their shift for that direction. The moments make some equivalent directions unlike. Each line is only one of those, and its indices don't say which. Here the interpolation may well make the lowest modes too soft.", "The remaining notes are on the crystal's structure and ground state.", "The crystal lies 9 meV per atom above another structure of this formula, one built by analogy with a form of Cs₂UO₂Br₄, in space group P2_1/c."]}, "run_times": {"this_property": ["Our DFT code, r²SCAN+rVV10 single point, 151 runs (spin-polarised): from 2.1 min (18 atoms, 48 k-points) to 54 min (108 atoms, 12 k-points) on 16 vCPUs, summing to 21 h.", "Our DFT code, PBEsol+U single point, 4 runs (18 atoms, spin-polarised): from 16 s (12 k-points, light settings) to 27 s (18 k-points) on 4 vCPUs (Intel Xeon), summing to 93 s.", "Our DFT code, PBEsol+U single point (18 atoms, 80 k-points, spin-polarised): 40 s on 16 vCPUs (AMD EPYC).", "Our DFT code, PBEsol+U search for the lowest filling of the orbitals, 2 runs (18 atoms, spin-polarised, light settings): 18 s (8 k-points) and 47 s (6 k-points) on 4 vCPUs (Intel Xeon).", "Our DFT code, PBEsol+U relaxation, 2 runs (18 atoms, 18 k-points, spin-polarised): 20 s (2 steps) and 70 s (11 steps) on 16 vCPUs (AMD EPYC).", "Our DFT code, PBEsol+U single point with band energies, 3 runs (18 atoms, 80 k-points, spin-polarised): from 17 s (bands at 30 k-points) to 31 s (bands at 93 k-points) on 16 vCPUs (AMD EPYC), summing to 68 s.", "Our DFT code, PBEsol+U DFPT permittivity and Born charges with their ground state (18 atoms, 36 k-points, 4×4×4 k-mesh for the field's response in a reduced basis, spin-polarised): 3.4 min on 16 vCPUs (AMD EPYC).", "phonopy, phonon spectrum and thermal properties from given force constants (9 atoms): 3 s on 4 vCPUs (AMD EPYC).", "phonopy, phonon density of states from given force constants (9 atoms): 2 s on 4 vCPUs (AMD EPYC).", "phonopy, phonon dispersion from given force constants (9 atoms): 2 s on 4 vCPUs (AMD EPYC).", "Together these used 345 vCPU-hours."]}}